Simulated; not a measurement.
{"formula": "BaSn4Sb2", "space_group": "R-3m", "property": "relaxed structure and formation energy", "method": {"name": "r²SCAN+rVV10", "program": "dft"}, "notes": ["DFT took every step of the relaxation. No distortion of lower symmetry was looked for, except any that an order of spins or orbitals brings, so the crystal may be unstable against one.", "The values with spin–orbit coupling rest on a further run, with no atom moved. All the others leave it out.", "The hull is built from a list of measured and predicted phases of these elements, in the same method. Most of those were relaxed by a learned potential and then loosely by DFT, which in a few left the potential's cell as it was.", "The states at the Fermi level are averaged over about 0.1 eV.", "A label such as Sn1 counts that element's sites, in the structure's order.", "The formation energy is relative to bcc Ba, grey Sn and rhombohedral Sb.", "Our list of phases has no other structure of this formula, so none was compared."], "caution": "Some of these results are doubtful; see the notes after them.", "values": {"formation_energy_eV_per_atom": -0.231, "energy_above_hull_meV_per_atom": 158, "cohesive_energy_eV_per_atom": 3.33, "band_gap_eV": 0.0, "states_at_fermi_level_per_eV_per_atom": 0.35, "unenhanced_sommerfeld_coefficient_mJ_per_K2_per_mol_of_atoms": 0.82, "density_g_per_cm3": 6.3, "volume_Å3_per_atom": 32.23, "magnetic_order": "none", "formation_energy_with_spin_orbit_eV_per_atom": -0.229, "band_gap_with_spin_orbit_eV": 0.0, "states_at_fermi_level_with_spin_orbit_per_eV_per_atom": 0.35, "dimensions_of_bonding": 3, "is_polar": false, "nearest_neighbours_Å": {"Sn–Sb": 2.94, "Ba–Sb": 3.54}, "neighbours": {"Ba": "6 Sb at 3.54 Å and 6 Sn at 4.21 Å [2 more Sn at 4.82 Å]", "Sn1": "1 Sb at 2.94 Å and 9 Sn (3 at 3.00, 3 at 3.53 and 3 at 3.54 Å)", "Sn2": "3 Sb at 3.19 Å, 7 Sn (3 at 3.53, 3 at 3.54 and 1 at 3.73 Å) and 3 Ba at 4.21 Å", "Sb": "4 Sn (1 at 2.94 and 3 at 3.19 Å) and 3 Ba at 3.54 Å"}, "lowest_mixture_of_other_formulas": [{"formula": "Sn", "share_of_atoms": 0.5}, {"formula": "Ba2Sn3Sb6", "space_group": "Pnma", "share_of_atoms": 0.262, "formation_energy_eV_per_atom": -0.525, "structure_is_from": "the Materials Project"}, {"formula": "Ba2Sb3", "space_group": "P2_1/c", "share_of_atoms": 0.238, "formation_energy_eV_per_atom": -1.057, "structure_is_from": "the Materials Project"}], "energy_above_that_mixture_meV_per_atom": 158}, "structure": {"cell": {"a": 5.196, "c": 28.944}, "sites": [["Ba", "3a", 0, 0, 0], ["Sn", "6c", 0, 0, 0.1664], ["Sn", "6c", 0, 0, 0.4355], ["Sb", "6c", 0, 0, 0.2681]], "relaxed_in": "r²SCAN+rVV10", "before_relaxation": {"source": "a calculated one from the Alexandria database", "space_group": "R-3m", "cell": {"a": 5.316, "c": 28.37}, "sites": [["Ba", "3a", 0, 0, 0], ["Sn", "6c", 0, 0, 0.1625], ["Sn", "6c", 0, 0, 0.4394], ["Sb", "6c", 0, 0, 0.2676]]}}, "notes_on_the_results": {"notes": ["Started from a learned potential's guess instead, DFT relaxes the crystal into another form, which isn't clearly lower.", "No moments survive from a start with parallel spins."], "on_the_method": {"known_error": "On compounds with a large volume per atom in our tests, it missed measured formation enthalpies by 0.06 eV per atom and volumes by 1.7% on average. Its competing phases and elements may have used any of our builds. Put on one zero, their energies agreed within 0.13 meV per atom in nine of ten, but about one magnetic run in fifty ended in another state."}}, "run_times": {"relaxation_and_ground_state": ["The learned potential PET-MAD, first guess at the structure, which DFT may not use (7 atoms): 16 s on 4 vCPUs (AMD EPYC).", "r²SCAN+rVV10 single point, 10 runs (7 atoms): from 11 s (196 k-points, light settings) to 30 s (196 k-points, spin-polarised, light settings) on 4 vCPUs (Intel Xeon), summing to 3.1 min.", "r²SCAN+rVV10 single point, 4 runs (14 atoms, spin-polarised, light settings): from 4 s (98 k-points) to 23 s (100 k-points) on 16 vCPUs, summing to 54 s.", "r²SCAN+rVV10 relaxation, 5 runs (7 atoms): from 8 s (196 k-points, 8 steps) to 26 s (400 k-points, 11 steps) on 16 vCPUs, summing to 86 s.", "r²SCAN+rVV10 relaxation (7 atoms, 64 k-points, 5 steps): 16 s on 4 vCPUs (Intel Xeon).", "r²SCAN+rVV10 single point with band energies (7 atoms, 242 k-points, bands at 150 k-points): 15 s on 16 vCPUs (Intel Xeon).", "r²SCAN+rVV10 single point with density of states (7 atoms, 100 k-points, 800-point k-mesh for the density of states): 12 s on 16 vCPUs (Intel Xeon).", "r²SCAN+rVV10+SOC single point with density of states (7 atoms, 100 k-points, 800-point k-mesh for the density of states): 28 s on 16 vCPUs (Intel Xeon).", "Together these used 67 vCPU-minutes."]}}